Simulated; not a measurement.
{"formula": "Li3Rh2NpSe6", "space_group": "C2/m", "property": "magnetic ordering temperature, exchange couplings and magnons", "method": {"name": "r²SCAN linear response, with a classical Monte Carlo", "program": "The DFT code and UppASD 6.0.2", "known_error": "Our tests had too few crystals with such spins to give its error."}, "notes": ["These values belong to the calculated collinear order, which may well not be the real one, and another order would have others.", "The spins are turned slightly, with all the electrons free to relax, and the energy is mapped on E = −Σ J e·e over pairs of unit vectors, so a positive J favours parallel spins.", "The response is on a k-mesh of 75 points, with 252 empty bands and a smearing of 0.05 eV.", "The Curie–Weiss temperature is much rougher than an ordering temperature, and can have the wrong sign where couplings compete.", "With the same couplings, quantum spins S would have mean-field and Curie–Weiss temperatures (S + 1)/S times as large as these classical ones.", "The remaining notes are on the crystal's structure and ground state.", "A partly filled 5f shell has several states in r²SCAN, and a calculation can end in one that is up to 0.1 eV per atom above the lowest, with another gap and another ranking of the magnetic orders.", "The ground state's moments on neptunium are the spins alone, without the orbital moments that spin–orbit coupling brings. The real moments on neptunium, and their order, may be quite different, or they may vanish.", "r²SCAN puts the filled 5f levels of neptunium too high and the empty ones too low, so the real gap may be much wider than r²SCAN's.", "With spin–orbit coupling a gap in r²SCAN is usually too narrow, so it needn't be nearer the real one than the gap without.", "r²SCAN can choose the wrong magnetic order, or give one to a crystal that really has none."], "caution": "Some of these results are doubtful; see the notes after them.", "structure": {"cell": {"a": 6.485, "b": 11.206, "c": 6.866, "beta": 108.36}, "sites": [["Li", "2a", 0, 0, 0], ["Li", "4g", 0, 0.3395, 0], ["Rh", "4h", 0, 0.167, 0.5], ["Np", "2d", 0, 0.5, 0.5], ["Se", "4i", 0.2064, 0, 0.7354], ["Se", "8j", 0.2359, 0.1869, 0.2669]], "relaxed_in": "r²SCAN", "starting_structure": "a calculated one from the Alexandria database"}, "values": {"neel_temperature_K": null}, "ground_state": {"method": "r²SCAN", "program": "dft", "energy_above_hull_meV_per_atom": 41, "magnetic_order": "antiferromagnetic"}, "notes_on_the_results": {"notes": ["Because of the f moments of Np, none of the figures below is given as a value.", "In this calculation it is an insulator, with a gap of 0.48 eV. That is judged on a k-mesh, between whose points so narrow a gap may close. Its spins are Np 3.98 μB, with what they induce around them. Spin–orbit coupling is left out, and the functional describes the f moments of Np badly, so what follows may be far from the truth.", "The chief couplings in meV, each with the first atom's number of such neighbours and how their spins lie: Np–Np −1.24 (6 at 6.48 Å, 67% opposed), +0.39 (2 at 6.87 Å, parallel), −0.06 (2 at 7.82 Å, opposed), −0.24 (4 at 8.66 Å, half opposed). They are chosen by strength, number and nearness, and the strongest left out is Np–Np +0.13 (2 at 11.23 Å, parallel), +0.09 (2 at 11.23 Å, opposed).", "All of one atom's couplings add up to: Np +3.38 meV. In such a sum each counts as positive where it favours this order. The model fades them out between 7 and 14 Å, and each sum is of the faded ones, though the chief couplings are given whole. Pairs that the crystal's symmetry relates have different couplings in this order, which no Heisenberg model on a rigid lattice would give. The couplings are therefore averaged, and then add up to: Np +3.26 meV. In the model, parallel spins lie 5.4 meV per spin above this order, with the structure held.", "Cooled in UppASD, the model ends in a spiral or canted state, 1.0 meV per spin below this order. That gain is 38.8% of the cooled state's energy. In that state the Np–Np pairs at 6.48 Å that are parallel in this order have a mean cosine of −0.50, and the Np–Np pairs at 6.48 Å that are opposed in this order have a mean cosine of −0.50. That is for the averaged couplings. With those that were calculated, a small turn lowers this order's energy markedly, so a canted state or another order may lie lower.", "In a classical Monte Carlo (UppASD) the cooled state orders at 12 K, against 21 K in mean field. That state isn't the collinear order that was calculated. Couplings from small turns may not hold so far from the calculated order, so they suggest only that turning some spins would lower it. The Curie–Weiss temperature is −29 K for these classical spins.", "In our tests this response put near neighbours' couplings up to about 4 meV too far in favour of the order that it started from. With couplings as weak as these, that can decide whether the order is stable, and raise its temperature and its magnons' energies and speeds.", "The remaining notes are on the crystal's structure and ground state.", "The ground state's band edges weren't searched for again with spin–orbit coupling, so its gap with that may be too wide."]}, "run_times": {"this_property": ["r²SCAN single point (24 atoms, 40 k-points, spin-polarised, light settings): 33 s on 16 vCPUs (AMD EPYC).", "r²SCAN single point with exchange couplings (24 atoms, 75 k-points, spin-polarised): 13 min on 32 vCPUs (Intel Xeon).", "UppASD, classical Heisenberg Monte Carlo temperature scan with the model's ground state (2 spins and 50 couplings per cell, supercells of some thousands of spins): 28 s on 16 vCPUs (Intel Xeon).", "Together these used 7.1 vCPU-hours."]}}